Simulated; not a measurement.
{"formula": "Sc6NiSi2", "space_group": "P-62m", "property": "relaxed structure and formation energy", "method": {"name": "r²SCAN", "program": "dft", "known_error": "On magnetic metals in our tests, it missed measured formation enthalpies by 0.08 eV per atom and volumes by 2% on average. Its competing phases and elements may have used any of our builds. Put on one zero, their energies agreed within 0.13 meV per atom in nine of ten, but about one magnetic run in fifty ended in another state."}, "notes": ["A learned potential took the relaxation's first steps, and DFT finished it. No distortion of lower symmetry was looked for, except any that an order of spins or orbitals brings, so the crystal may be unstable against one.", "The hull is built from a list of measured and predicted phases of these elements, in the same method. Most of those were relaxed by a learned potential and then loosely by DFT, which in a few left the potential's cell as it was.", "In our tests the cohesive energies of 22 transition metals missed by 0.4 eV per atom on average, and a compound carries its elements' errors in proportion.", "The states at the Fermi level are averaged over about 0.1 eV.", "A label such as Sc1 counts that element's sites, in the structure's order.", "The formation energy is relative to hcp Sc (ferromagnetic in r²SCAN, unlike the real metal; the moments lower that metal by about 40 meV per Sc atom), ferromagnetic fcc Ni and diamond Si.", "Our list of phases has no other structure of this formula, so none was compared.", "r²SCAN can give a metal moments that are too large, or that the real one lacks, and can choose the wrong order."], "values": {"formation_energy_eV_per_atom": -0.543, "energy_above_hull_meV_per_atom": 50, "cohesive_energy_eV_per_atom": 4.78, "band_gap_eV": 0.0, "states_at_fermi_level_per_eV_per_atom": 0.66, "unenhanced_sommerfeld_coefficient_mJ_per_K2_per_mol_of_atoms": 1.55, "density_g_per_cm3": 3.58, "volume_Å3_per_atom": 19.81, "magnetic_order": "ferromagnetic", "kind_of_order_is_decided_in_this_method": true, "net_moment_μB_per_formula_unit": 3.19, "dimensions_of_bonding": 3, "is_polar": false, "nearest_neighbours_Å": {"Sc–Ni": 2.64, "Sc–Si": 2.83}, "neighbours": {"Sc1": "4 Si at 2.93 Å, 1 Ni at 3.02 Å and 6 Sc (2 at 3.15 and 4 at 3.24 Å)", "Sc2": "2 Ni at 2.64 Å, 2 Si at 2.83 Å and 8 Sc (2 at 3.15, 2 at 3.22 and 4 at 3.24 Å)", "Ni": "9 Sc (6 at 2.64 and 3 at 3.02 Å) [tricapped trigonal prism]", "Si": "9 Sc (3 at 2.83 and 6 at 2.93 Å)"}, "shortest_distances_of_other_pairs_Å": {"Ni–Ni": 3.74, "Si–Si": 3.74}, "lowest_mixture_of_other_formulas": [{"formula": "Sc5Si3", "space_group": "P6_3/mcm", "share_of_atoms": 0.593, "formation_energy_eV_per_atom": -0.81, "structure_is_from": "the Materials Project"}, {"formula": "Sc3Ni", "space_group": "Pnma", "share_of_atoms": 0.296, "formation_energy_eV_per_atom": -0.257, "structure_is_by_analogy": true}, {"formula": "Sc2Ni", "space_group": "Pnma", "share_of_atoms": 0.111, "formation_energy_eV_per_atom": -0.337, "structure_is_by_analogy": true}], "energy_above_that_mixture_meV_per_atom": 50}, "structure": {"cell": {"a": 7.418, "c": 3.741}, "sites": [["Sc", "3f", 0.4073, 0, 0], ["Sc", "3g", 0.7493, 0, 0.5], ["Ni", "1a", 0, 0, 0], ["Si", "2d", "1/3", "2/3", 0.5]], "relaxed_in": "r²SCAN", "before_relaxation": {"source": "a calculated one from the Open Quantum Materials Database", "space_group": "P-62m", "cell": {"a": 7.426, "c": 3.711}, "sites": [["Sc", "3f", 0.4073, 0, 0], ["Sc", "3g", 0.7481, 0, 0.5], ["Ni", "1a", 0, 0, 0], ["Si", "2d", "1/3", "2/3", 0.5]]}}, "run_times": {"relaxation_and_ground_state": ["The learned potential PET-OMat, first guess at the structure, which DFT may not use (9 atoms): 11 s on 4 vCPUs (AMD EPYC).", "r²SCAN single point, 10 runs (9 atoms): from 11 s (297 k-points, light settings) to 44 s (637 k-points, spin-polarised) on 4 vCPUs (AMD EPYC), summing to 4.0 min.", "r²SCAN single point, 2 runs (18 atoms, 162 k-points, spin-polarised, light settings): 21 to 33 s each on 16 vCPUs (AMD EPYC).", "r²SCAN relaxation (9 atoms, 250 k-points, spin-polarised, 5 steps): 9 s on 16 vCPUs (AMD EPYC).", "r²SCAN relaxation (9 atoms, 250 k-points, 7 steps): 25 s on 4 vCPUs (AMD EPYC).", "r²SCAN single point with band energies (9 atoms, 637 k-points, bands at 132 k-points, spin-polarised): 18 s on 16 vCPUs (AMD EPYC).", "Together these used 40 vCPU-minutes."]}}